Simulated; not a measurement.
{"formula": "Dy2CdTe4", "space_group": "Fd-3m", "property": "infrared spectrum", "method": {"name": "r²SCAN+rVV10, from the harmonic vibrations at Γ and the Born charges, with the response to a field in r²SCAN", "program": "our DFT code", "known_error": "In our tests of r²SCAN on 200 measured infrared and Raman lines of 41 crystals, half of the frequencies were within 1.6% and nine in ten within 7%, soft ones worst, but no intensity was compared with a measurement; none of those tests used our PAW files with 4f in the core."}, "notes": ["By symmetry, the optical modes are A1g + Eg + 3T2g, seen in Raman spectra alone; 4T1u, seen in infrared spectra alone; and 2A2u + 2Eu + T1g + 2T2u, seen in neither.", "Only a few kinds of bond are examined in naming a mode's motion, so it may also stretch others.", "The lines are at their harmonic, transverse frequencies. Stability away from Γ wasn't calculated. Intensities are areas, averaged over directions and for a mole of the formula as it's written. A relative one has the largest as 100, and is null where symmetry forbids the line. Only the main shares of the kinetic energy are given.", "The values leave out spin–orbit coupling.", "The remaining notes are on the crystal's structure and ground state.", "Dy is calculated as trivalent, with its 4f electrons held in the core, so their moment and levels are left out. Its PAW file is pslibrary's, regenerated with an added f projector that was set by agreement with VASP.", "The ground state leaves out spin–orbit coupling, which may narrow or close its gap.", "Without spin–orbit coupling, a narrow gap in r²SCAN+rVV10 of a compound of Sb, Te, Hg or Tl can be too wide as well as too narrow."], "caution": "Some of these results are doubtful; see the notes after them.", "structure": {"origin_choice": 2, "cell": {"a": 12.503}, "sites": [["Dy", "16c", 0, 0, 0], ["Cd", "8b", 0.375, 0.375, 0.375], ["Te", "32e", 0.2447, 0.2447, 0.2447]], "relaxed_in": "r²SCAN+rVV10", "starting_structure": "a calculated one from the Materials Project"}, "values": {"infrared_active_lines": 4, "strongest_line_cm-1": null}, "ground_state": {"method": "r²SCAN+rVV10", "program": "our DFT code", "energy_above_hull_meV_per_atom": 22, "magnetic_order_without_4f_moments": "none"}, "notes_on_the_results": {"notes": ["In r²SCAN+rVV10 the least direct gap is only 0.28 eV, under our limit of 0.3 eV, below which the response to a field may not be converged. So the spectrum's numbers are only as calculated, and none but the number of lines counts as a value.", "The Born charges, as means over directions and each element's atoms, are 3.83 for Dy, 2.84 for Cd and −2.62 for Te. A line's dipole needn't follow from the mean Born charges, since their principal values run from −3.29 to −2.29 for Te. A flat surface's strongest phonon polariton, at which the permittivity is −1, lies at 171 cm⁻¹, and most of its motion is that of lines of higher frequency than the one at 110 cm⁻¹.", "The highest longitudinal wave lies at 174 cm⁻¹.", "The remaining notes are on the crystal's structure and ground state.", "A further run in VASP shows that spin–orbit coupling may open, close or invert a gap in the ground state."]}, "run_times": {"this_property": ["Our DFT code, r²SCAN+rVV10 finite-difference Γ-point phonons with their ground state (14 atoms, 5×5×5 k-mesh): 3.0 min on 16 vCPUs (AMD EPYC).", "Our DFT code, r²SCAN DFPT permittivity and Born charges with their ground state (14 atoms, 5×5×5 k-mesh, 10×10×10 k-mesh for the field's response in a reduced basis): 12 min on 16 vCPUs (AMD EPYC).", "Together these used 3.9 vCPU-hours."]}}